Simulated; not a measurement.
{"formula": "CdO", "space_group": "Fm-3m", "property": "point defect", "of": {"defect": "interstitial Cd"}, "method": {"name": "HSE06 supercell at one k-point, with the atoms relaxed from where r²SCAN left them after a search in PBEsol, and corrected for its size, with r²SCAN's changes of energy in a larger supercell of 128 atoms", "program": "VASP 6.6.1, with our DFT code for the band gap and the permittivities, and pydefect 0.10.1 for the correction", "known_error": "This sort of defect wasn't checked systematically, but donors' levels deeper than 0.1 eV were 0.3 eV from measured ones on average, and anion vacancies' 0.5 eV; those tests had no larger supercell, no relaxation in the hybrid and no host whose gap r²SCAN closes."}, "notes": ["A shallow level's depth isn't the hybrid's own, since the model takes its mass and permittivity from the study in r²SCAN.", "The remaining notes are on the crystal's structure and ground state.", "The gap of an oxide of Zn, Cd, In or tetravalent Sn in r²SCAN is often half the real one."], "caution": "Some of these results are doubtful; see the notes after them.", "structure": {"cell": {"a": 4.706}, "sites": [["Cd", "4a", 0, 0, 0], ["O", "4b", 0.5, 0.5, 0.5]], "relaxed_in": "r²SCAN", "starting_structure": "a measured one from the Crystallography Open Database"}, "values": {"host_band_gap_eV": 0.9, "stable_charges": [2, 1, 0], "further_charges_may_be_stable": true, "transition_levels": [{"charges": "+2/+1", "above_valence_band_eV": 0.87, "below_conduction_band_eV": 0.03, "kind": "shallow donor"}, {"charges": "+1/0", "above_valence_band_eV": 0.9, "below_conduction_band_eV": 0.0, "kind": "shallow donor"}]}, "ground_state": {"method": "r²SCAN", "program": "our DFT code", "energy_above_hull_meV_per_atom": 0, "magnetic_order": "none"}, "notes_on_the_results": {"notes": ["Charges from +2 to 0 were calculated, in a supercell of 54 atoms whose images lie 10.0 Å apart. There, at one mean-value k-point, away from Γ, VASP relaxed four defect structures with PBEsol, and then, with r²SCAN, the best at each charge that the defect held. A relaxation stops, often at its first step in the second functional, once it is predicted to gain under 4 meV more in the first or 8 meV in the second, and that gain is counted. One that runs out of steps may have up to 50 meV left. The size correction (after Kumagai and Oba) uses a static permittivity of 17.4. That permittivity may not be converged.", "VASP then relaxed the perfect cell and two of the defect's structures in HSE06, on the same lattice. The perfect cell's atoms hardly moved. The valence-band top is the perfect cell's highest level, moved by r²SCAN's step from its k-point to the true top, and the gap of 0.9 eV is HSE06's by our DFT code.", "With r²SCAN, VASP also relaxed the states that are stable or nearly so in a larger supercell, of 128 atoms whose images lie 13.3 Å apart, and corrected them likewise. That changed their energies by −0.40 eV at +2. HSE06 wasn't run in that cell, and its energies at those charges are given the same changes.", "As the Fermi level rises through the gap, the defect's charge goes from +2 to +1, then 0. (+2/+1) is shallow: no deeper state of its electron was found, and a hydrogen-like model with a calculated band mass of 0.15 free-electron masses binds it by roughly 0.026 eV. (+1/0) is shallow: no deeper state of its electron was found, and a hydrogen-like model with a calculated band mass of 0.15 free-electron masses binds it by under 0.01 eV. No negative state was found to be stable in the gap.", "Counting from the valence-band top, the study from r²SCAN's energies, in the same gap, has (+2/+1) shallow, about 0.026 eV from the conduction-band bottom by a hydrogen-like model; (+1/0) shallow, under 0.01 eV from the conduction-band bottom by a hydrogen-like model.", "At a charge of +2, it has 4 O at 2.14 Å and 4 Cd at 2.54 Å.", "In HSE06 some of the charge is in a band at a charge of +1, so that state is left out.", "The defect's own relaxation in HSE06 gained 0.01 eV at +2.", "No run was made at a negative charge, since the search stops where PBEsol shows no level of the defect's own for more electrons, so such a state isn't ruled out.", "These further numbers aren't settled. A state at a charge of +1 isn't counted, since some of the charge is in a band. If it is counted, then by HSE06's own states, at +2 and +1, (+2/+1) lies 1.23 eV inside the conduction band. The energy of so spread an electron depends on the cell. At its one k-point, the perfect crystal's lowest empty level lies 1.58 eV above the conduction-band bottom, and the electron gains up to 0.19 eV by exchange with itself.", "With so narrow a gap in r²SCAN the bands are far from parabolic, so the band mass is rough, and so is a shallow level's depth. Only the nearest neighbours are listed, so longer bonds may be left out.", "The remaining notes are on the crystal's structure and ground state.", "Learned potentials relaxed some other structures of this formula and put them higher, and DFT didn't calculate them, so one may still be lower."]}, "run_times": {"this_property": ["Our DFT code, r²SCAN single point, 2 runs (2 atoms): 4 s (7×7×7 k-mesh) and 4 s (11×11×11 k-mesh) on 4 vCPUs (AMD EPYC).", "Our DFT code, r²SCAN single point with band energies, 3 runs (2 atoms): from 6 s (10×10×10 k-mesh, bands at 5 k-points) to 7 s (10×10×10 k-mesh, bands at 146 k-points) on 4 vCPUs (Intel Xeon), summing to 19 s.", "Our DFT code, HSE06 single point (2 atoms, 8×8×8 k-mesh): 4 s on 16 vCPUs (AMD EPYC).", "Our DFT code, r²SCAN DFPT Γ-point phonons, permittivity and Born charges with their ground state (2 atoms, 10×10×10 k-mesh, further k-points of its own for the field's response): 27 s on 4 vCPUs (Intel Xeon).", "pydefect, finite-size charge corrections, 7 runs: 2 to 3 s each on 4 vCPUs, summing to 15 s.", "Its runs, timed or not, include those on the perfect crystal, and the semilocal search for the defect's structures."]}}